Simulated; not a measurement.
{"formula": "K2Zn2Si8O19", "space_group": "C2", "property": "surface energy and band edges", "of": {"face": "(2 0 -1)", "termination": "O, with Zn at 0.55 Å and O at 1.14 Å beneath it as cut"}, "method": {"name": "r²SCAN on a slab, with HSE06 for the band edges that are marked so", "program": "dft", "known_error": "In our tests on ten faces, ionisation energies were on average 0.4 eV off in HSE06 and 0.8 in r²SCAN, and up to 1.1 and 1.7 too low (MgO), and seven faces' affinities 0.3 and 0.4 eV off on average, and up to 0.9 and 1.2; the surface energy is untested."}, "notes": ["The cut parts groups that share a corner in the crystal, and leaves the bridging O on only one of them. Such a face may bond again in a way that wasn't found, and lie much lower.", "The band edges are the crystal's own, and leave out the face's states in the gap.", "The cut isn't flat, but goes round some atoms.", "The cut breaks 6.4 Zn–O (1.90 to 2.01 Å), 3.2 K–O (3.50 Å) and 3.2 Si–O (1.63 Å) bonds per nm², for the two new faces together.", "The slab is bare and stoichiometric. A learned potential (PET-OMat) chose its cut and starting positions, from which r²SCAN relaxed it, with its middle held. A reconstruction may have been missed.", "The remaining notes are on the crystal's structure and ground state.", "The gap in r²SCAN is typically 20 to 30% too narrow, by our tests."], "caution": "Some of these results are doubtful; see the notes after them.", "structure": {"cell": {"a": 13.776, "b": 5.075, "c": 12.457, "beta": 107.15}, "sites": [["K", "4c", 0.123, 0, 0.1475], ["Zn", "4c", 0.1997, 0.037, 0.9115], ["Si", "4c", 0.0029, 0.6689, 0.6667], ["Si", "4c", 0.073, 0.5286, 0.9246], ["Si", "4c", 0.1255, 0.18, 0.4263], ["Si", "4c", 0.2051, 0.9453, 0.6601], ["O", "2a", 0, 0.6294, 0], ["O", "4c", 0.0138, 0.6412, 0.7988], ["O", "4c", 0.0345, 0.3933, 0.3963], ["O", "4c", 0.0822, 0.8937, 0.3789], ["O", "4c", 0.0824, 0.2159, 0.9288], ["O", "4c", 0.1075, 0.7524, 0.6447], ["O", "4c", 0.1771, 0.1647, 0.5601], ["O", "4c", 0.1821, 0.6781, 0.9661], ["O", "4c", 0.2061, 0.2558, 0.3603], ["O", "4c", 0.244, 0.072, 0.7816]], "relaxed_in": "r²SCAN", "starting_structure": "a calculated one from the Materials Project", "slab": {"atoms": 93, "thickness_A": 19.9, "surface_cell": {"a": 5.08, "b": 12.59, "gamma": 78.4}}}, "values": {"surface_energy_J_per_m2": 1.29, "ionisation_energy_eV": 7.91, "electron_affinity_eV": 2.99, "ionisation_energy_hse06_eV": 8.81, "electron_affinity_hse06_eV": 2.61, "gap_at_face_eV": 3.93, "filled_surface_states_above_valence_top_eV": 0.83, "empty_surface_states_below_conduction_bottom_eV": 0.15, "tensile_surface_stress_averaged_over_directions_N_per_m": -0.2, "outer_atoms_move_out_from_slab_middle_A": {"O": -0.27}}, "ground_state": {"method": "r²SCAN", "program": "dft", "energy_above_hull_meV_per_atom": 0, "magnetic_order": "none"}, "notes_on_the_results": {"notes": ["Relaxing moves Zn atoms by up to 1.3 Å, so the values are of a face that has rearranged, and may no longer end as it was cut."]}, "run_times": {"this_property": ["The learned potential PET-OMat, first guess at the structure, which DFT may not use (31 atoms): 19 s on 4 vCPUs (AMD EPYC).", "The learned potential PET-OMat, screening and relaxations of candidate slabs, 4 runs: from 4.0 min (at most 128 atoms, 1 face) to 25 min (at most 128 atoms, 15 faces) on 16 vCPUs (AMD EPYC), summing to 43 min.", "r²SCAN relaxation in a fixed cell, 6 runs (cell with vacuum): from 40 s (62 atoms, 8 k-points, 8 steps) to 2.2 min (124 atoms, 6 k-points, 12 steps) on 16 vCPUs, summing to 7.5 min.", "r²SCAN single point, 13 runs: from 14 s (62 atoms, 4 k-points, cell with vacuum) to 8.7 min (124 atoms, 48 k-points, cell with vacuum) on 16 vCPUs, summing to 25 min.", "r²SCAN single point, 4 runs: from 27 s to 30 s (both of those: 31 atoms, 32 k-points) on 4 vCPUs (AMD EPYC), summing to 1.9 min.", "r²SCAN single point with band energies, 3 runs (cell with vacuum): from 91 s to 2.5 min (both of those: 93 atoms, 8 k-points, bands at 18 k-points) on 16 vCPUs, summing to 6.0 min.", "r²SCAN single point with band energies, 2 runs (31 atoms, bands at 1 k-point): 15 s (16 k-points) and 20 s (25 k-points) on 4 vCPUs (AMD EPYC).", "HSE06 single point with band energies (31 atoms, 16 k-points, bands at 1 k-point): 25 s on 16 vCPUs (AMD EPYC).", "HSE06 single point, 3 runs (62 atoms, cell with vacuum): from 56 s (3 k-points) to 64 s (4 k-points) on 16 vCPUs (AMD EPYC), summing to 3.0 min.", "Together these used 23 vCPU-hours.", "These runs were for 4 cuts of its faces together."]}}